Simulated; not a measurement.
{"formula": "GaCrSe3", "space_group": "Pnma", "property": "magnetic ordering temperature, exchange couplings and magnons", "method": {"name": "r²SCAN fit to collinear orders' energies, with a classical Monte Carlo", "program": "The DFT code and UppASD 6.0.2", "known_error": "On insulators in our tests, it came within a quarter of the measured ordering temperature for 8 of 17, and was mostly too high."}, "notes": ["The couplings are from the energies of collinear orders, with the relaxed crystal held. 18 runs were made, in cells of up to 60 atoms. The k-meshes have 24 to 72 points.", "The magnons are from linear spin-wave theory without anisotropy.", "The Curie–Weiss temperature is much rougher than an ordering temperature, and can have the wrong sign where couplings compete.", "A coupling's neighbours are the number of such pairs that an atom of its first site has, on average.", "With the same couplings, quantum spins S would have mean-field and Curie–Weiss temperatures (S + 1)/S times as large as these classical ones.", "For Cr, Mn, Fe and Ni, r²SCAN's couplings are about 1.2 to 2.2 times too strong (judging by Alaei et al., arXiv:2504.15764). Classical spins order too low, which partly hides that in the temperature.", "The remaining notes are on the crystal's structure and ground state.", "r²SCAN can choose the wrong magnetic order, or give one to a crystal that really has none."], "caution": "The crystal's structure or ground state is in some doubt; see the notes after the results.", "structure": {"cell": {"a": 10.268, "b": 3.762, "c": 12.494}, "sites": [["Ga", "4c", 0.2344, 0.25, 0.2066], ["Cr", "4c", 0.4032, 0.25, 0.89], ["Se", "4c", 0.2655, 0.25, 0.3955], ["Se", "4c", 0.4091, 0.25, 0.6817], ["Se", "4c", 0.4271, 0.25, 0.0952]], "relaxed_in": "r²SCAN", "starting_structure": "a measured one from the Crystallography Open Database"}, "values": {"neel_temperature_K": 81, "mean_field_temperature_K": 195, "curie_weiss_temperature_K": 171, "model_keeps_the_order": true, "magnon_bandwidth_meV": 59, "fastest_magnon_speed_km_per_s": 3.3, "slowest_magnon_speed_km_per_s": 1.6, "mean_spins_with_what_they_induce_μB": {"Cr": 3.0}, "chief_couplings": [{"pair": "Cr–Cr", "distance_Å": 3.76, "neighbours": 2, "spins": "parallel", "J_meV": 17.6}, {"pair": "Cr–Cr", "distance_Å": 3.88, "neighbours": 2, "spins": "parallel", "J_meV": 8.0}, {"pair": "Cr–Cr", "distance_Å": 6.21, "neighbours": 2, "spins": "opposed", "J_meV": -1.4}, {"pair": "Cr–Cr", "distance_Å": 6.58, "neighbours": 2, "spins": "parallel", "J_meV": -0.36}, {"pair": "Cr–Cr", "distance_Å": 7.24, "neighbours": 4, "spins": "opposed", "J_meV": -0.08}, {"pair": "Cr–Cr", "distance_Å": 7.52, "neighbours": 2, "spins": "parallel", "J_meV": -1.6}]}, "ground_state": {"method": "r²SCAN", "program": "dft", "energy_above_hull_meV_per_atom": 0, "magnetic_order": "antiferromagnetic"}, "notes_on_the_results": {"notes": ["They are fitted to E = −Σ J e·e over pairs of unit vectors, so a positive J favours parallel spins. There are 7 couplings, out to 7.5 Å, which take in those of longer bonds. Of the couplings, 1 is too small to tell from none, and taken as none. The fit misses the energies by 0.08 meV per spin, where those energies span 46 meV per spin.", "All of one atom's couplings add up to: Cr +50.4 meV. In such a sum each counts as positive where it favours this order. In the model, parallel spins lie 3.0 meV per spin above this order, with the structure held.", "In the model this order is stable against every small turn, so no spiral, canting or other order lies lower.", "The remaining notes are on the crystal's structure and ground state.", "Without a U, the gap in r²SCAN of a compound with moments on an open d shell can be several times too narrow."]}, "run_times": {"this_property": ["r²SCAN single point, 11 runs (spin-polarised): from 2.8 min (20 atoms, 72 k-points) to 10 min (40 atoms, 36 k-points) on 4 vCPUs (Intel Xeon), summing to 56 min.", "r²SCAN single point, 7 runs (spin-polarised): from 62 s (40 atoms, 45 k-points) to 7.0 min (60 atoms, 24 k-points) on 16 vCPUs (Intel Xeon), summing to 28 min.", "UppASD, classical Heisenberg Monte Carlo temperature scan with the model's ground state and spin waves (4 spins and 28 couplings per cell, supercells of some thousands of spins): 43 s on 16 vCPUs (AMD EPYC).", "Together these used 11 vCPU-hours."]}}